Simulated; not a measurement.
{"formula": "Sr(NH2)2", "space_group": "I4_1/amd", "property": "Seebeck coefficient against doping and temperature", "of": {"carriers": "holes"}, "method": {"name": "Boltzmann equation at a constant relaxation time, on HSE06's bands with spin–orbit coupling, as our own script fitted them to its levels and r²SCAN's", "program": "The DFT code and BoltzTraP2 26.3.1", "known_error": "In our only tests with gaps over 1 eV in r²SCAN, on three oxides and TiCoSb, whose gaps reach 2.2 eV, it fell short of all 14 measured coefficients, typically by a third."}, "notes": ["BoltzTraP2 interpolated the bands from 205 k-points that symmetry leaves distinct, and misses further points near the edges by about 1 meV.", "Each mass is that of one parabolic band with as many holes and the same conductivity or Seebeck coefficient.", "The values without an axis are for grains of all orientations side by side.", "While one sign of carrier conducts, the coefficient depends on how the relaxation time changes with energy, and not on its length. The second set of values has scattering in proportion to the density of states, which in doped crystals missed measurements by more, nearly always falling short, and sometimes had the wrong sign.", "Doping only moves the Fermi level in the static crystal's bands, which is crude at 10²¹ per cm³. Phonon drag and polarons are left out, and whether the crystal can be so doped or so heated isn't calculated.", "The remaining notes are on the crystal's structure and ground state.", "The gap in r²SCAN is typically 20 to 30% too narrow, by our tests."], "caution": "Some of these results are doubtful; see the notes after them.", "values": {"net_doping_per_cm3": [1e+18, 1e+19, 1e+20, 1e+21], "seebeck_coefficient_microvolt_per_K": {"300 K": [714, 516, 321, 147], "600 K": [790, 592, 394, 198], "900 K": [819, 620, 422, 222]}, "seebeck_coefficient_with_scattering_by_density_of_states_microvolt_per_K": {"300 K": [643, 445, 254, 116], "600 K": [771, 573, 377, 198], "900 K": [816, 618, 420, 226]}, "seebeck_coefficient_by_axis_microvolt_per_K": {"a": {"300 K": [718, 520, 325, 150], "600 K": [793, 595, 397, 200], "900 K": [821, 622, 424, 224]}, "c": {"300 K": [670, 472, 276, 92], "600 K": [729, 530, 332, 133], "900 K": [758, 559, 361, 160]}}, "conductivity_over_relaxation_time_1e18_per_ohm_m_s": {"300 K": [0.02, 0.2, 2.0, 19], "600 K": [0.018, 0.18, 1.8, 18], "900 K": [0.017, 0.17, 1.7, 17]}, "conductivity_over_relaxation_time_by_axis_1e18_per_ohm_m_s": {"a": {"300 K": [0.028, 0.28, 2.8, 27], "600 K": [0.026, 0.26, 2.6, 26], "900 K": [0.025, 0.25, 2.5, 24]}, "c": {"300 K": [0.0043, 0.043, 0.42, 3.1], "600 K": [0.0025, 0.025, 0.25, 2.0], "900 K": [0.0018, 0.018, 0.17, 1.5]}}, "fermi_level_below_the_valence_band_top_eV": {"300 K": [-0.15, -0.09, -0.02, 0.06], "600 K": [-0.35, -0.23, -0.11, 0.02], "900 K": [-0.57, -0.39, -0.21, -0.02]}, "conductivity_mass_in_electron_masses": {"300 K": [1.4, 1.4, 1.4, 1.5], "600 K": [1.5, 1.5, 1.5, 1.6], "900 K": [1.7, 1.7, 1.7, 1.7]}, "seebeck_mass_in_electron_masses": {"300 K": [5.5, 5.5, 5.6, 5.9], "600 K": [5.0, 5.0, 5.0, 4.7], "900 K": [4.1, 4.1, 4.1, 3.9]}, "highest_power_factor_over_relaxation_time_1e10_W_per_m_K2_s": {"300 K": 41, "600 K": 70, "900 K": 82}, "doping_at_that_power_factor_per_cm3": {"300 K": 1e+21, "600 K": 1e+21, "900 K": 1e+21}, "seebeck_coefficient_at_that_power_factor_microvolt_per_K": {"300 K": 147, "600 K": 198, "900 K": 222}, "gap_of_these_bands_eV": 3.75}, "structure": {"origin_choice": 2, "cell": {"a": 5.454, "c": 11.074}, "sites": [["Sr", "4a", 0, 0.75, 0.125], ["N", "8e", 0, 0.25, 0.1113], ["H", "16h", 0, 0.1028, 0.5815]], "relaxed_in": "r²SCAN", "starting_structure": "a measured one, of the deuterated compound, from the Crystallography Open Database"}, "ground_state": {"method": "r²SCAN", "program": "dft", "energy_above_hull_meV_per_atom": 0, "magnetic_order": "none"}, "notes_on_the_results": {"notes": ["The bands are r²SCAN's, corrected by a fit to HSE06's own levels at 56 k-points. Near the edges the fit misses a point that is left out of it by about 1 meV, on average.", "The bands have a gap of 3.75 eV, against a gap of 2.79 eV in r²SCAN with spin–orbit coupling.", "Within 0.3 eV of their top, the valence bands have maxima at the zone-boundary point k = (0, 0, 1) (one valley, shared by 2 bands). Here k is in the reciprocal axes of the conventional cell. Valleys with a barrier of under 15 meV between them count as one.", "The highest power factor is sought among the dopings of 10¹⁷ to 10²¹ per cm³ that give the coefficient the carriers' own sign, and leave the Fermi level within 0.5 eV of the gap. At 300, 600 and 900 K it is still rising at one of those limits."]}, "run_times": {"this_property": ["r²SCAN+SOC single point with band energies, 5 runs (14 atoms, 75 k-points): from 6 s (bands at 8 k-points) to 11 s (bands at 91 k-points) on 16 vCPUs (AMD EPYC), summing to 42 s.", "Gaussian-process model of a hybrid's correction to the bands, 3 runs: 1 to 2 s each on 4 vCPUs, summing to 5 s.", "HSE06+SOC single point with band energies, 2 runs (14 atoms, 32 k-points, light settings): 43 s (bands at 28 k-points) and 45 s (bands at 20 k-points) on 16 vCPUs (AMD EPYC).", "BoltzTraP2, band interpolation and Boltzmann transport (14 atoms, 5 bands, 205 irreducible k-points): 5 s on 4 vCPUs (AMD EPYC).", "BoltzTraP2, band interpolation and search for valleys (14 atoms, 5 bands, 205 irreducible k-points): 3 s on 4 vCPUs (AMD EPYC).", "Together these used 36 vCPU-minutes."]}}